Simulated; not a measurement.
{"formula": "CaGa2P2", "space_group": "P6_3/mmc", "property": "spin–orbit splittings at the band edges", "method": {"name": "r²SCAN with spin–orbit coupling", "program": "dft", "known_error": "In our tests on 11 semiconductors with no atom heavier than tellurium, r²SCAN's split-off energies were typically 5% under the measured ones (in Carrier and Wei, arXiv:cond-mat/0403409), while its gaps are usually too narrow, and its spin splittings have had only one test against measurement (Sakano et al., arXiv:1205.3005)."}, "notes": ["The bands, and so the gap, were made self-consistent with spin–orbit coupling, with no atom moved.", "The crystal has an inversion, which with time reversal keeps every level twofold, so no band's spins are split."], "caution": "The crystal's structure or ground state is in some doubt; see the notes after the results.", "structure": {"cell": {"a": 3.839, "c": 16.397}, "sites": [["Ca", "2a", 0, 0, 0], ["Ga", "4f", "1/3", "2/3", 0.1754], ["P", "4f", "1/3", "2/3", 0.6154]], "relaxed_in": "r²SCAN", "starting_structure": "a calculated one from the Materials Project"}, "values": {"r²SCAN_gap_without_the_coupling_eV": 0.46, "r²SCAN_gap_with_the_coupling_eV": 0.46, "valence_top_at": "Γ", "conduction_bottom_at": "M", "valence_spin_splitting_meV": 0, "valence_spin_splitting_coefficient_α_eV_Å": 0, "conduction_spin_splitting_meV": 0, "conduction_spin_splitting_coefficient_α_eV_Å": 0}, "ground_state": {"method": "r²SCAN", "program": "dft", "energy_above_hull_meV_per_atom": 0, "magnetic_order": "none"}, "notes_on_the_results": {"notes": ["Without the coupling, neither edge is a threefold level that lies clear of the other bands, so no split-off energy is given.", "The remaining notes are on the crystal's structure and ground state.", "In r²SCAN, a gap as narrow as this crystal's is often half the real one, or less."]}, "run_times": {"this_property": ["r²SCAN+SOC single point with band energies (10 atoms, 98 k-points, with a search for the band edges): 57 s on 16 vCPUs (AMD EPYC)."]}}